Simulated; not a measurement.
{"formula": "Eu3S4", "space_group": "I-43d", "property": "relaxed structure and ground state", "method": {"name": "r²SCAN0", "program": "dft", "in_general": "The crystal is relaxed with density functional theory in a plane-wave PAW code, using r²SCAN0, a hybrid of r²SCAN with a quarter of exact exchange, with spin. DFT starts from a learned potential's guess (PET-MAD or PET-OMat) where that lies near the starting structure, and from the starting structure too where the guess goes far. A few collinear magnetic orders are tried wherever a moment survives, and the relaxation keeps the starting symmetry unless such an order lowers it. All this is at 0 K, for perfectly ordered crystals, without zero-point energy, spin–orbit coupling, a Hubbard U or long-range dispersion forces. Here r²SCAN relaxes each crystal first and searches its magnetic orders. r²SCAN0 then relaxes it again on a coarser k-mesh, and its energy is corrected to the usual mesh by the change that r²SCAN shows between the two. In HSE06, where we tested it, that leaves an error of about 2 meV per atom in an insulator, and up to 20 in a metal. Where both functionals give a crystal no moments and a gap of over 0.15 eV, and r²SCAN shows that the coarser mesh displaces its structure, that is corrected in the same way."}, "notes": ["Eu's 4f electrons are in the valence. Functionals often place such levels poorly, and we haven't tested r²SCAN0 on them."], "caution": "Some of these results are doubtful; see the notes after them.", "values": {"volume_Å3_per_atom": 22.51, "density_g_per_cm3": 6.16, "formation_energy_eV_per_atom": -2.082, "band_gap_eV": 0.32, "least_direct_gap_eV": 0.32, "magnetic_order": "antiferromagnetic", "net_spin_moment_μB_per_formula_unit": 0.0, "largest_atomic_spin_moment_μB": 6.41}, "structure": {"cell": {"a": 8.573}, "sites": [["Eu", "12a", 0.375, 0, 0.25], ["S", "16c", 0.071, 0.071, 0.071]], "relaxed_in": "r²SCAN0", "starting_structure": "a measured one from the Crystallography Open Database", "before_relaxation": {"space_group": "I-43d", "cell": {"a": 8.527}, "sites": [["Eu", "12a", 0.375, 0, 0.25], ["S", "16c", 0.0721, 0.0721, 0.0721]]}}, "measured": ["Measured at an unlisted temperature: a = 8.527 Å (Palazzi and Jaulmes, Materials Research Bulletin 13, 1153, 1978; COD 1525042). The relaxed volume is 1.6% larger. In the measured cell, the relaxed fractional coordinates put every atom within 0.02 Å of its measured place."], "notes_on_the_results": {"notes": ["Relaxed Eu₃S₄: space group I-43d, 14 atoms in the primitive cell, 22.51 Å³ per atom, 6.16 g/cm³", "Neighbours: Eu has 8 S (4 at 2.86 and 4 at 3.09 Å). S has 6 Eu (3 at 2.86 and 3 at 3.09 Å).", "Formation energy: −2.082 eV per atom, from distorted bcc Eu (space group Cmme, antiferromagnetic in the lowest state that our search found in r²SCAN0) and orthorhombic S₈ (space group Fddd).", "A moment of about 6 μB marks Eu as trivalent, or nearly so. The real trivalent ion has no moment in its ground state, since its orbital moment, which is left out here, cancels its spin. Functionals also tend to put its one empty majority-spin 4f level too low, which can make a gap far too narrow.", "Magnetism: antiferromagnetic, with no net moment. Spins are opposed in half of the Eu–Eu pairs at 4.01 Å and in half at 4.79 Å. The pairs that S bridges at over 140° are Eu–S–Eu at 5.87 Å (162°), half opposed. The moments within atomic spheres, whose radii are about 0.4 of each atom's shortest bond and so grow with it, are Eu ±6.41, ±6.35 and ±6.22; S ±0.04 μB. r²SCAN puts a state with other moments lower, but this is the lowest that r²SCAN0 reached. r²SCAN ranked the orders without a gap, which changes the couplings, so an order that wasn't tried in r²SCAN0 may lie lower. r²SCAN0 didn't give both parallel and opposed spins in states that can be compared, so no energy between orders is given. In r²SCAN itself, the best order with opposed spins lies 25 meV per Eu above parallel spins.", "This order strains the crystal by up to 0.4% and shifts atoms by up to 0.04 Å, which is averaged out in the structure above.", "r²SCAN0 began from r²SCAN's result, and ran on a coarser k-mesh. r²SCAN makes this crystal a metal, unlike r²SCAN0, so it can't correct the energy for that mesh, which may leave it off by a few meV per atom.", "r²SCAN had relaxed the crystal to 22.53 Å³ per atom.", "Band gap (r²SCAN0): 0.32 eV, direct. That is in the zone of the magnetic cell, which is twice as large as the crystal's primitive cell and folds its bands. On this structure r²SCAN has no gap."], "on_the_method": {"caveats": ["A moment of about 6 μB marks Eu as trivalent, or nearly so. The real trivalent ion has no moment in its ground state, since its orbital moment, which is left out here, cancels its spin. Functionals also tend to put its one empty majority-spin 4f level too low, which can make a gap far too narrow."]}}, "run_times": {"this_calculation": ["r²SCAN single point, 9 runs (14 atoms, spin-polarised): from 20 s (3×3×3 k-mesh) to 87 s (256 k-points) on 4 vCPUs (AMD EPYC), summing to 8.0 min.", "r²SCAN single point (14 atoms, 7×7×7 k-mesh, spin-polarised): 22 s on 16 vCPUs (AMD EPYC).", "r²SCAN relaxation (14 atoms, 5×5×5 k-mesh, spin-polarised, 4 steps): 39 s on 16 vCPUs (AMD EPYC).", "r²SCAN single point, 7 runs (spin-polarised): from 9 s (14 atoms, 5×5×5 k-mesh, light settings) to 91 s (28 atoms, 64 k-points, light settings) on 16 vCPUs, summing to 6.2 min.", "r²SCAN single point, 7 runs (14 atoms, 32 k-points, spin-polarised): from 13 s to 26 s (both of those: light settings) on 4 vCPUs (AMD EPYC), summing to 2.4 min.", "r²SCAN relaxation (28 atoms, 128 k-points, spin-polarised, 5 steps): 4.4 min on 16 vCPUs (AMD EPYC).", "r²SCAN+U single point, 22 runs (14 atoms, spin-polarised): from 26 s to 27 min (both of those: 3×3×3 k-mesh) on 4 vCPUs (AMD EPYC), summing to 1.8 h.", "r²SCAN+U single point, 3 runs (spin-polarised): from 98 s (14 atoms, 5×5×5 k-mesh, light settings) to 5.1 min (28 atoms, 54 k-points, light settings) on 16 vCPUs (AMD EPYC), summing to 11 min.", "r²SCAN+U single point, 2 runs (28 atoms, spin-polarised): 28 min (64 k-points, light settings) and 36 min (128 k-points) on 32 vCPUs.", "r²SCAN+U search for the lowest filling of the orbitals, 2 runs (14 atoms, 2×2×2 k-mesh, spin-polarised, light settings): 55 s to 11 min each on 4 vCPUs (AMD EPYC).", "r²SCAN+U single point, with its SCF unconverged (14 atoms, 3×3×3 k-mesh, spin-polarised): 4.0 min on 4 vCPUs (AMD EPYC).", "r²SCAN+U single point, with its SCF unconverged, 4 runs (28 atoms, spin-polarised): from 8.1 min to 3.7 h (both of those: 54 k-points, light settings) on 16 vCPUs (AMD EPYC), summing to 4.5 h.", "r²SCAN0 single point, 2 runs (14 atoms, 32 k-points, spin-polarised): 2.3 to 19 min each on 16 vCPUs.", "PBEsol+U single point, 3 runs (spin-polarised): from 6 s (14 atoms, 2×2×2 k-mesh) to 6.1 min (28 atoms, 4 k-points) on 4 vCPUs (AMD EPYC), summing to 7.0 min.", "PBEsol+U search for the lowest filling of the orbitals, 3 runs (spin-polarised, light settings): from 3.7 min (14 atoms, 2×2×2 k-mesh) to 7.7 min (28 atoms, 4 k-points) on 4 vCPUs (AMD EPYC), summing to 18 min.", "PBEsol+U single point, 3 runs (spin-polarised): from 6 s (14 atoms, 2×2×2 k-mesh) to 16 s (28 atoms, 4 k-points) on 4 vCPUs (AMD EPYC), summing to 34 s.", "r²SCAN0 single point, 2 runs (28 atoms, spin-polarised): 3.3 min (3×3×3 k-mesh) and 15 min (16 k-points) on 32 vCPUs.", "r²SCAN0 single point, with its SCF unconverged, 4 runs (28 atoms, spin-polarised): from 4.9 min (3×3×3 k-mesh) to 15 min (16 k-points) on 32 vCPUs (AMD EPYC), summing to 34 min.", "r²SCAN0 relaxation (28 atoms, 16 k-points, spin-polarised, 10 steps): 18 min on 32 vCPUs (AMD EPYC).", "r²SCAN0 relaxation (14 atoms, 32 k-points, spin-polarised, 8 steps): 50 min on 16 vCPUs (AMD EPYC).", "r²SCAN single point with band energies (28 atoms, 128 k-points, bands at 126 k-points, spin-polarised): 3.0 min on 16 vCPUs (AMD EPYC).", "r²SCAN0 single point with band energies, 3 runs (28 atoms, 3×3×3 k-mesh, spin-polarised): from 5.7 min (bands at 14 k-points) to 6.0 min (bands at 13 k-points) on 32 vCPUs (AMD EPYC), summing to 17 min.", "Together these used 189 vCPU-hours."]}}